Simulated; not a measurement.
{"formula": "Tl4TmY3S8", "space_group": "R-3m", "property": "relaxed structure and formation energy", "method": {"name": "r²SCAN+rVV10", "program": "our DFT code"}, "notes": ["A learned potential took the relaxation's first steps, and DFT finished it. No distortion of lower symmetry was looked for, except any that an order of spins or orbitals brings, so the crystal may be unstable against one.", "The values with spin–orbit coupling rest on a further run, with no atom moved. All the others leave it out. In our tests on six compounds, our DFT code and VASP differed by 0.01 eV per atom on average in the coupling's effect on the formation energy.", "The hull is built from a list of measured and predicted phases of these elements, in the same method. Most of those were relaxed by a learned potential and then loosely by DFT, which in a few left the potential's cell as it was.", "A label such as Tl1 counts that element's sites, in the structure's order.", "Our list of phases has no other structure of this formula, so none was compared.", "Tm is calculated as trivalent, with its 4f electrons held in the core, so their moment and levels are left out. Its PAW file is pslibrary's, regenerated with an added f projector that was set by agreement with VASP.", "Holding 4f in the core leaves false steps in formation energy from one lanthanide to the next. The energy above the hull mostly cancels these steps. A frozen 4f shell overstates the lanthanides' contraction. In our r²SCAN tests against measured cells, insulators' volumes were typically 2% too large with Pr or Nd and 1 to 2% too small with Dy to Tm, against 0.5% too large with Y, La or Lu. Tm's empty 4f level may really lie below the conduction band, and narrow the gap.", "The gap in r²SCAN+rVV10 is typically 20 to 30% too narrow, by our tests.", "With spin–orbit coupling a gap in r²SCAN+rVV10 is usually too narrow, so it needn't be nearer the real one than the gap without.", "Its values with spin–orbit coupling are our DFT code's without it, plus the changes that VASP finds in r²SCAN, since our DFT code can't add it with our PAW files that hold 4f electrons in the core."], "caution": "Some of these results are doubtful; see the notes after them.", "values": {"formation_energy_eV_per_atom": -1.737, "energy_above_hull_meV_per_atom": 1, "band_gap_eV": 1.65, "density_g_per_cm3": 6.13, "volume_Å3_per_atom": 25.54, "magnetic_order_without_4f_moments": "none", "formation_energy_with_spin_orbit_eV_per_atom": -1.705, "band_gap_with_spin_orbit_eV": 1.51, "dimensions_of_bonding": 3, "is_polar": false, "nearest_neighbours_Å": {"Tm–S": 2.71, "Y–S": 2.74, "Tl–S": 3.2}, "neighbours": {"Tl1": "6 S at 3.23 Å [TlS₆ octahedron, angles 77 to 103°]", "Tl2": "6 S at 3.20 Å [TlS₆ octahedron, angles 76 to 104°]", "Tm": "6 S at 2.71 Å [TmS₆ octahedron]", "Y": "6 S at 2.74 Å [YS₆ octahedron, angles 86 to 94°]", "S1": "3 Y at 2.74 Å and 3 Tl at 3.20 Å", "S2": "1 Tm at 2.71 Å, 2 Y at 2.74 Å and 3 Tl (2 at 3.20 and 1 at 3.23 Å)"}, "shortest_distances_of_other_pairs_Å": {"Tl–Tl": 3.98, "Tm–Y": 3.98, "Y–Y": 3.98}, "lowest_mixture_of_other_formulas": [{"formula": "TlYS2", "space_group": "R-3m", "share_of_atoms": 0.75, "formation_energy_eV_per_atom": -1.736, "structure_is_from": "the Materials Project"}, {"formula": "TlTmS2", "space_group": "R-3m", "share_of_atoms": 0.25, "formation_energy_eV_per_atom": -1.743, "structure_is_from": "the Materials Project"}], "energy_above_that_mixture_meV_per_atom": 1}, "structure": {"cell": {"a": 7.954, "c": 22.376}, "sites": [["Tl", "3a", 0, 0, 0], ["Tl", "9e", 0.5, 0, 0], ["Tm", "3b", 0, 0, 0.5], ["Y", "9d", 0.5, 0, 0.5], ["S", "6c", 0, 0, 0.2335], ["S", "18h", 0.1648, 0.8352, 0.5663]], "relaxed_in": "r²SCAN+rVV10", "before_relaxation": {"source": "a calculated one from the Alexandria database", "space_group": "R-3m", "cell": {"a": 8.043, "c": 22.563}, "sites": [["Tl", "3a", 0, 0, 0], ["Tl", "9e", 0.5, 0, 0], ["Tm", "3b", 0, 0, 0.5], ["Y", "9d", 0.5, 0, 0.5], ["S", "6c", 0, 0, 0.2329], ["S", "18h", 0.1649, 0.8351, 0.5657]]}}, "notes_on_the_results": {"notes": ["Through its 6 S, Tl1 shares edges with 6 Tl and 6 Y, and corners with 6 Tm. Through its 6 S, Tl2 shares edges with 6 Tl, 2 Tm and 4 Y, and corners with 6 Y. Through its 6 S, Tm shares edges with 6 Tl and 6 Y, and corners with 6 Tl. Through its 6 S, Y shares edges with 6 Tl, 2 Tm and 4 Y, and corners with 6 Tl.", "The formation energy is relative to hcp Tl, hcp Tm (taken without spin, though weak 5d moments would lower that metal by about 25 meV per atom in r²SCAN with 4f frozen), hcp Y (ferromagnetic in r²SCAN+rVV10, unlike the real metal; the moments lower that metal by about 40 meV per Y atom) and orthorhombic S₈.", "No moments survive from a start with parallel spins.", "Whether the band gap is direct is left open, since the calculated cell is nearly 4 copies of a smaller one, whose bands it folds together.", "In VASP's r²SCAN, the gap with spin–orbit coupling is 1.56 eV, against 1.70 eV without it. Its band edges weren't searched for again with spin–orbit coupling, so its gap with that may be too wide."], "on_the_method": {"known_error": "On compounds with a large volume per atom in our tests, it missed measured formation enthalpies by 0.06 eV per atom and volumes by 1.7% on average. Its competing phases and elements may have used any of our builds. Put on one zero, their energies agreed within 0.13 meV per atom in nine of ten, but about one magnetic run in fifty ended in another state."}}, "run_times": {"relaxation_and_ground_state": ["The learned potential PET-OMat, first guess at the structure, which DFT may not use (16 atoms): 9 s on 4 vCPUs (AMD EPYC).", "Our DFT code, r²SCAN+rVV10 single point (16 atoms, 25 k-points, spin-polarised): 14 s on 4 vCPUs (Intel Xeon).", "Our DFT code, r²SCAN+rVV10 relaxation, 2 runs (16 atoms): 7 s (100 k-points, 2 steps) and 14 s (25 k-points, 5 steps) on 16 vCPUs (Intel Xeon).", "Our DFT code, r²SCAN+rVV10 single point with band energies (16 atoms, 25 k-points, bands at 38 k-points): 10 s on 16 vCPUs (Intel Xeon).", "Our DFT code, r²SCAN+rVV10 single point with band energies (16 atoms, 25 k-points, bands at 6 k-points): 10 s on 4 vCPUs (Intel Xeon)."]}}